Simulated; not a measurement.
{"formula": "RbAuThS3", "space_group": "Cmcm", "property": "relaxed structure and formation energy", "method": {"name": "r²SCAN+rVV10", "program": "our DFT code"}, "notes": ["A learned potential took the relaxation's first steps, and DFT finished it. No distortion of lower symmetry was looked for, except any that an order of spins or orbitals brings, so the crystal may be unstable against one.", "The values with spin–orbit coupling rest on a further run, with no atom moved. All the others leave it out. In our tests on ThN and ThTe, the coupling raised the formation energy by 0.01 eV per atom in our DFT code, but by 0.06 and 0.03 in VASP.", "The hull is built from a list of measured and predicted phases of these elements, in the same method. Most of those were relaxed by a learned potential and then loosely by DFT, which in a few left the potential's cell as it was.", "In our tests the cohesive energies of 22 transition metals missed by 0.4 eV per atom on average, and a compound carries its elements' errors in proportion.", "In our tests the cohesive energies of Th to Cm missed by up to 1 eV per atom.", "A label such as S1 counts that element's sites, in the structure's order.", "The formation energy is relative to bcc Rb, fcc Au, fcc Th and orthorhombic S₈.", "Our list of phases has no other structure of this formula, so none was compared.", "Thorium has no stable isotope, so this crystal is radioactive.", "The gap in r²SCAN+rVV10 is typically 20 to 30% too narrow, by our tests."], "values": {"formation_energy_eV_per_atom": -1.576, "energy_above_hull_meV_per_atom": 18, "cohesive_energy_eV_per_atom": 4.95, "band_gap_eV": 2.54, "gap_is_direct": true, "least_direct_gap_eV": 2.54, "density_g_per_cm3": 6.37, "volume_Å3_per_atom": 26.52, "magnetic_order": "none", "formation_energy_with_spin_orbit_eV_per_atom": -1.572, "band_gap_with_spin_orbit_eV": 2.47, "least_direct_gap_with_spin_orbit_eV": 2.47, "dimensions_of_bonding": 3, "is_polar": false, "nearest_neighbours_Å": {"Au–S": 2.44, "Th–S": 2.8, "Rb–S": 3.31}, "neighbours": {"Rb": "8 S (2 at 3.31, 2 at 3.52 and 4 at 3.56 Å)", "Au": "4 S (2 at 2.44 and 2 at 2.65 Å) and 4 Th at 3.45 Å [AuS₄ tetrahedron, angles 104 to 126°]", "Th": "6 S (2 at 2.80 and 4 at 2.82 Å) and 4 Au at 3.45 Å [ThS₆ octahedron, angles 85 to 95°]", "S1": "2 Au at 2.65 Å, 2 Th at 2.80 Å and 2 Rb at 3.31 Å", "S2": "1 Au at 2.44 Å, 2 Th at 2.82 Å and 3 Rb (1 at 3.52 and 2 at 3.56 Å)"}, "shortest_distances_of_other_pairs_Å": {"Rb–Au": 3.65}, "lowest_mixture_of_other_formulas": [{"formula": "ThS2", "space_group": "Pnma", "share_of_atoms": 0.417, "formation_energy_eV_per_atom": -2.329, "structure_is_from": "the Materials Project"}, {"formula": "Rb4Au6S5", "space_group": "P-62c", "share_of_atoms": 0.417, "formation_energy_eV_per_atom": -0.715, "structure_is_from": "the Materials Project"}, {"formula": "Rb2ThS3", "space_group": "C2/m", "share_of_atoms": 0.167, "formation_energy_eV_per_atom": -1.954, "structure_is_from": "Alexandria"}], "energy_above_that_mixture_meV_per_atom": 18}, "structure": {"cell": {"a": 4.169, "b": 14.423, "c": 10.584}, "sites": [["Rb", "4c", 0, 0.2584, 0.25], ["Au", "4c", 0, 0.5507, 0.25], ["Th", "4a", 0, 0, 0], ["S", "4c", 0, 0.937, 0.25], ["S", "8f", 0, 0.3727, 0.5444]], "relaxed_in": "r²SCAN+rVV10", "before_relaxation": {"source": "a calculated one from the Open Quantum Materials Database", "space_group": "Cmcm", "cell": {"a": 4.185, "b": 14.852, "c": 10.634}, "sites": [["Rb", "4c", 0, 0.2541, 0.25], ["Au", "4c", 0, 0.5412, 0.25], ["Th", "4a", 0, 0, 0], ["S", "4c", 0, 0.9345, 0.25], ["S", "8f", 0, 0.3771, 0.5466]]}}, "notes_on_the_results": {"notes": ["Through its 4 S, Au shares edges with 4 Th, and corners with 2 Au (Au–S–Au 104°). Through its 6 S, Th shares edges with 4 Au and 2 Th, and corners with 2 Th (Th–S–Th 142°). That count leaves out Rb.", "No moments survive from a start with parallel spins.", "The band gap is direct, at Γ. The valence bands are as high at the zone-boundary point k = (0, 1, 0), to within 0.01 eV. Here k is in the reciprocal axes of the conventional cell."], "on_the_method": {"known_error": "On compounds with a large volume per atom in our tests, it missed measured formation enthalpies by 0.06 eV per atom and volumes by 1.7% on average. Its competing phases and elements may have used any of our builds. Put on one zero, their energies agreed within 0.13 meV per atom in nine of ten, but about one magnetic run in fifty ended in another state."}}, "run_times": {"relaxation_and_ground_state": ["The learned potential PET-MAD, first guess at the structure, which DFT may not use (12 atoms): 11 s on 4 vCPUs (Intel Xeon).", "Our DFT code, r²SCAN+rVV10 single point, 3 runs (12 atoms): from 9 s (24 k-points) to 20 s (48 k-points, spin-polarised) on 4 vCPUs, summing to 41 s.", "Our DFT code, r²SCAN+rVV10 relaxation (12 atoms, 48 k-points, 6 steps): 16 s on 16 vCPUs (Intel Xeon).", "Our DFT code, r²SCAN+rVV10 single point with band energies (12 atoms, 48 k-points, bands at 52 k-points): 17 s on 16 vCPUs (Intel Xeon).", "Our DFT code, r²SCAN+rVV10 single point with band energies (12 atoms, 48 k-points, bands at 8 k-points): 9 s on 4 vCPUs (AMD EPYC).", "Our DFT code, r²SCAN+rVV10+SOC single point with band energies (12 atoms, 24 k-points, bands at 8 k-points): 18 s on 16 vCPUs (AMD EPYC).", "Together these used 18 vCPU-minutes."]}}